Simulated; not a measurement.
{"formula": "ScIn", "space_group": "P4/mmm", "property": "altermagnetism and spin splitting", "method": {"name": "r²SCAN", "program": "dft", "known_error": "Its classing of a given order agreed with a second analysis for all 137 antiferromagnets in our tests, so it is as sure as the calculated order and structure."}, "notes": ["The remaining notes are on the crystal's structure and ground state.", "r²SCAN can give a metal moments that are too large, or that the real one lacks, and can choose the wrong order."], "caution": "The crystal's structure or ground state is in some doubt; see the notes after the results.", "structure": {"cell": {"a": 3.195, "c": 4.365}, "sites": [["Sc", "1a", 0, 0, 0], ["In", "1d", 0.5, 0.5, 0.5]], "relaxed_in": "r²SCAN", "starting_structure": "a calculated one from the Materials Project"}, "values": {"is_altermagnet": false, "largest_spin_moment_within_a_sphere_μB": 0.4}, "ground_state": {"method": "r²SCAN", "program": "dft", "energy_above_hull_meV_per_atom": 0, "magnetic_order": "antiferromagnetic"}, "notes_on_the_results": {"notes": ["In the calculated order, spins are parallel out to 3.19 Å, and opposed in all of the Sc–Sc pairs at 4.36 Å and in none at 4.52 Å. The real crystal's pattern can be another.", "It isn't an altermagnet, since a translation takes one spin's atoms to the other's, which makes the two spins' bands the same at every k-point. None of the orders that were searched is one.", "The remaining notes are on the crystal's structure and ground state.", "Learned potentials relaxed some other structures of this formula and put them higher, and DFT didn't calculate them, so one may still be lower."]}}